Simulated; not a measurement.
{"formula": "C22H24N4O4Zn", "space_group": "P-1", "property": "effective masses", "method": {"name": "r²SCAN+rVV10 without spin–orbit coupling or phonons, as the bare bands' conductivity masses, averaged over each edge's carriers at 300 K", "program": "The DFT code and BoltzTraP2 26.3.1"}, "notes": ["A carrier's mass is the harmonic mean over directions.", "The distance to the next band is the least at one k-point, among the states within 0.1 eV of the edge.", "Values are capped at 50 mₑ. A heavier mass is only rough, and the interpolation's noise can make it far too light.", "Coordinates of k are in the reciprocal axes of the conventional cell.", "The remaining notes are on the crystal's structure and ground state.", "The gap in r²SCAN+rVV10 is typically 20 to 30% too narrow, by our tests."], "caution": "Some of these results are doubtful; see the notes after them.", "structure": {"cell": {"a": 6.877, "b": 8.17, "c": 9.803, "alpha": 82.42, "beta": 73.13, "gamma": 75.07}, "sites": [["N", "2i", 0.0771, 0.0431, 0.4933], ["N", "2i", 0.2708, 0.8917, 0.8213], ["H", "2i", 0.0796, 0.6785, 0.4084], ["H", "2i", 0.0772, 0.4793, 0.3533], ["H", "2i", 0.0952, 0.7566, 0.7658], ["H", "2i", 0.162, 0.4688, 0.7777], ["H", "2i", 0.1966, 0.956, 0.2887], ["H", "2i", 0.2992, 0.5689, 0.2829], ["H", "2i", 0.3273, 0.3784, 0.0942], ["H", "2i", 0.3037, 0.2391, 0.5286], ["H", "2i", 0.35, 0.5, 0.9281], ["H", "2i", 0.3652, 0.6577, 0.5417], ["H", "2i", 0.471, 0.0169, 0.862], ["H", "2i", 0.5148, 0.2943, 0.9408], ["Zn", "1a", 0, 0, 0], ["C", "2i", 0.0409, 0.696, 0.2], ["C", "2i", 0.1145, 0.3577, 0.8369], ["C", "2i", 0.1287, 0.5972, 0.3184], ["C", "2i", 0.2018, 0.2901, 0.9511], ["C", "2i", 0.2113, 0.0284, 0.37], ["C", "2i", 0.2445, 0.7916, 0.734], ["C", "2i", 0.3566, 0.3727, 0.9793], ["C", "2i", 0.3956, 0.7379, 0.6093], ["C", "2i", 0.3915, 0.1019, 0.3382], ["C", "2i", 0.4216, 0.2061, 0.4293], ["C", "2i", 0.4506, 0.9405, 0.787], ["O", "2i", 0.1168, 0.8218, 0.1417], ["O", "2i", 0.164, 0.1614, 0.0329]], "relaxed_in": "r²SCAN+rVV10", "starting_structure": "a measured one from the Crystallography Open Database"}, "values": {"electron_mass_mₑ": 5.3, "electron_masses_by_direction_mₑ": {"along a": 1.8, "at 2° from the normal to the ab plane": "over 50", "at 2° from the normal to the ac plane": "over 50"}, "electron_density_of_states_mass_mₑ": 8.2, "effective_density_of_conduction_states_at_300_K_per_cm3": 5.9e+20, "conduction_bottom_at": "zone-boundary point k = (0, 0, 0.5)", "distance_to_the_next_conduction_band_eV": 0.94, "hole_mass_mₑ": 7.1, "hole_masses_by_direction_mₑ": {"along [110]": 3.3, "at 21° from [1−11]": 10, "at 29° from [1−1−1]": "over 50"}, "hole_density_of_states_mass_mₑ": 6.7, "effective_density_of_valence_states_at_300_K_per_cm3": 4.4e+20, "valence_top_at": "zone-boundary point k = (0, 0.5, 0)", "distance_to_the_next_valence_band_eV": 0.12}, "ground_state": {"method": "r²SCAN+rVV10", "program": "dft", "energy_above_hull_meV_per_atom": 207, "magnetic_order": "none"}, "notes_on_the_results": {"notes": ["Electrons, whose edge lies at the zone-boundary point k = (0, 0, 0.5): 1.82 mₑ along a, 71 at 2° from the normal to the ab plane and 810 at 2° from the normal to the ac plane, with a harmonic mean of 5.31. Their density-of-states mass, with all bands and valleys, is 8.25 mₑ. At the edge's own wavevector, the next band lies 1.17 eV higher. Among the states within 0.1 eV of the edge, that vertical distance falls to about 0.94 eV.", "Holes, whose edge lies at the zone-boundary point k = (0, 0.5, 0): 3.26 mₑ along [110], 10.2 at 21° from [1−11] and 53 at 29° from [1−1−1], with a harmonic mean of 7.07. Their density-of-states mass, with all bands and valleys, is 6.75 mₑ. At the edge's own wavevector, the next band lies 0.20 eV lower. Among the states within 0.1 eV of the edge, that vertical distance falls to about 0.12 eV.", "The remaining notes are on the crystal's structure and ground state.", "Its volume ends 7% smaller than in the measured structure from which it began. The calculation leaves out thermal and zero-point expansion."], "on_the_method": {"known_error": "We have no test on bands as narrow as its electrons' and holes', whose masses depend strongly on the functional, and whose real carriers often hop as small polarons."}}, "run_times": {"this_property": ["r²SCAN+rVV10 single point with band energies, 4 runs (55 atoms, 18 k-points): from 16 s (bands at 62 k-points) to 42 s (bands at 320 k-points) on 16 vCPUs (AMD EPYC), summing to 2.2 min.", "BoltzTraP2, band interpolation and Boltzmann transport (55 atoms, 5 bands, 313 irreducible k-points): 3 s on 4 vCPUs (AMD EPYC).", "Together these used 35 vCPU-minutes."]}}